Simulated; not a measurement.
{"step": "Al(C2H5)3Cl* → Al(C2H5)3* + Cl*", "face": "γ-TiAl(110)", "about": "Part of a network of reactions for the thermal atomic layer deposition of TiAl on itself. The slab was cut from the crystal at rev-vdW-DF2's lattice (a = 2.808, c = 4.064 Å), and is 8.4 Å thick, with its lowest 57% of atoms held and Al outermost. Its indices are those of the usual four-atom cell, whose a is √2 times that one. In rev-vdW-DF2 it had the lowest surface energy, by only 1 to 3%, of 8 endings of 5 low-index faces that aren't polar, each in its smallest cell, at chemical potentials midway between those of the film's equilibria with its two neighbouring solids. In rev-vdW-DF2's tests of this slab with Cl, CO and an adatom, a finer k-mesh than the energies' moved an energy of adsorption by up to 0.02 eV (1.3%), a wider cell (where the site was the same) by 0.02 eV (1.4%), and more held layers by 0.09 eV (6.0%), where the percentages are of those energies' mean size. The film is taken to be this form of the crystal, though it may grow in another, or be amorphous. The clean slab has no moment in rev-vdW-DF2, but r²SCAN+rVV10 has a magnetic state that is 5 meV an atom lower, which isn't used.", "method": "Plane-wave PAW DFT in our DFT code. rev-vdW-DF2 made the structures and vibrations, from starts that learned potentials proposed, and r²SCAN+rVV10, optB88-vdW and RPBE are single points on those structures. optB88-vdW is close kin to rev-vdW-DF2, so their agreement shows little, and RPBE has no dispersion, so it binds large fragments too weakly. A star marks what is adsorbed. Each fragment is alone in its cell on a clean face, where a film that grows is crowded and rough. Energies are electronic, with no zero-point energy unless they say so. The slab is Al48Ti36, with its lowest 48 atoms held, in a cell of 1.37 nm² by 27.5 Å, with a dipole correction. Its k-mesh is 2×2 shifted for structures and 3×3 for energies, which are extrapolated from a Gaussian smearing of 0.2 eV. Each energy had a search for lower electronic states. rev-vdW-DF2's also tested for a magnet, and the other methods have spin only where it found one. Wavenumbers are with the slab held still, so by the reduced mass the stretch of a bond to one of its atoms is too low, by up to about half where that atom is much the lighter. Reactants and products are each at their lowest found, and apart, from runs that aren't among those timed here. For a metal complex that any cycle doses, a whole silane, H2, O2, O3 and N2O, that is only among the forms in which it lands from the gas. Atoms count as bonded within 1.22 times the sum of their covalent radii plus 0.1 Å, and hollows of different stacking aren't told apart.", "search": "The learned potential PET-MAD began 36 scans and 80 guesses with the bonds half made, and refined the lowest. Another learned potential climbed from 32 copies of the lowest tops. DFT tried 4 of the lowest paths, and a lower one may exist. Moves between sites and conformers are taken to be faster than the step. One calculator jumped between all these structures, which is the likely cause of any warning on its trajectory's energy.", "known_errors": ["Against 15 barriers of small molecules on Ru, Rh, Ir and NiAl, derived from measurements (three are those of functionals that match molecular beams, one of them RPBE), the mean absolute error was 0.41 eV (46% of the mean size) in rev-vdW-DF2, 0.50 (55%) in r²SCAN+rVV10, 0.35 (39%) in optB88-vdW and 0.16 (18%) in RPBE. On average rev-vdW-DF2 put the 7 from the gas 0.56 eV (77%) too low, the 5 splittings on the surface 0.29 eV (31%) too low and the 3 recombinations 0.28 eV (22%) too high. In rev-vdW-DF2, 29 differences between them of over 0.2 eV (0.87 on average) were 58% off, and 86% had the right sign. So rev-vdW-DF2 missed our pass mark (0.2 eV and 25%, with differences under 50% off and 85% right in sign). RPBE met it. Trends between faces are barely tested. No measured case had a halogen, a precursor or a large ligand, or was on Mo or a silicide.", "In all 26 whole reactions that were checked against tabulated enthalpies (of metal halides, carbonyls and RuO₄), all four methods put the way from the gaseous precursor to the film too far uphill, by a mean 1.6 to 1.9 eV a molecule (47% to 57% of the mean size). Their spread doesn't show this error, and how it's shared among the steps is unknown.", "A random 162 steps were searched again on PET-MAD alone, about three times as hard and from another seed. In rev-vdW-DF2 its top was over 0.1 eV lower (about 14% of a typical barrier) in 24, and that much higher in 11. Only 10 of the lower ones were converged saddles that lead to the products, and those were at most 0.5 eV lower.", "As a test of the program alone, VASP made r²SCAN+rVV10 single points on the same structures for 1099 steps of smaller fragments without spin. Its barriers differed from our DFT code's by a mean 0.004 eV (0.6% of their mean size), and by at most 0.03."], "outcome": "On the lowest proposed path DFT couldn't converge this step's saddle, so the barrier is only an estimate, which may be too high or too low. The top is no stationary point: DFT relaxed it with its reacting coordinates held where PET-MAD's path was highest, and with springs on any other bond within the adsorbate that was about to part. ", "reaction_energy_eV": {"rev-vdW-DF2": -0.02, "r²SCAN+rVV10": -0.13, "optB88-vdW": 0.13, "RPBE": 0.33, "range": "0.46 eV, 302% of their mean size (0.26 eV without RPBE)", "signs": "differ"}, "in_rev-vdW-DF2": {"apart": {"Al(C2H5)3Cl*": "C to 1 Al; Cl to 1 Al", "Al(C2H5)3*": "Al to 2 Al and 1 Ti; C to 1 Al (×2)", "Cl*": "Cl to 2 Al"}, "at_the_top": {"bonds_to_the_slab_Å": {"Al1–Al(s)": [3.11], "Cl23–Al(s)": [2.37, 2.41]}, "own_bonds_Å": {"Al1–C2": 1.99, "C2–C5": 1.53, "Al1–C9": 2.02, "C9–C12": 1.54, "Al1–C16": 1.98, "C16–C19": 1.53}, "bader_charge_e": -1.03, "bader_charges_e": {"Al1": 2.11, "C2": -0.65, "C5": 0.03, "C9": -0.66, "C12": 0.02, "C16": -0.65, "C19": 0.03, "Cl23": -0.88}, "work_function_eV": {"clean": 4.29, "with_it": 4.41}, "largest_move_of_a_slab_atom_Å": 0.09, "wavenumbers_cm-1": "0 31 33 49 50 63 68 78 88 99 108 117 128 160 175 203 215 233 240 270 307 459 523 566 583 617 667 882 892 903 907 930 933 939 992 1002 1116 1161 1168 1203 1213 1214 1352 1354 1356 1371 1393 1396 1432 1438 1441 1447 1447 1451 2860 2868 2885 2890 2898 2901 2918 2945 2950 2952 2956 2968 2975 2982 2994", "structure_Å": "Al1 0.00 0.00 3.02; C2 1.93 0.35 3.31; H3 2.48 -0.17 2.50; H4 2.17 -0.23 4.23; C5 2.45 1.78 3.47; H6 1.93 2.32 4.29; H7 3.53 1.82 3.69; H8 2.27 2.38 2.56; C9 -0.41 -1.98 2.90; H10 -1.36 -2.22 2.39; H11 0.40 -2.50 2.36; C12 -0.47 -2.47 4.36; H13 -0.58 -3.56 4.42; H14 0.45 -2.21 4.92; H15 -1.31 -2.02 4.90; C16 -1.42 1.00 3.97; H17 -1.36 0.55 4.99; H18 -1.15 2.06 4.12; C19 -2.85 0.88 3.45; H20 -2.96 1.40 2.48; H21 -3.14 -0.17 3.27; H22 -3.60 1.31 4.14; Cl23 -0.44 3.56 1.94; Al(s) -0.46 -0.71 0.02; Al(s) -0.45 2.05 0.06; Al(s) -0.44 4.98 0.05"}}, "run_times": ["a search for a fragment's poses with the learned potential PET-MAD (107 atoms): 1,099 s on 16 vCPUs (Intel Xeon).", "a search for a step's saddles with the learned potential PET-MAD (107 atoms): 5,543 s on 16 vCPUs (Intel Xeon).", "rev-vdW-DF2 search for a saddle and its ends in our DFT code, with the learned potential PET-MAD choosing the steps (107 atoms): 3,397 s on 16 vCPUs (AMD EPYC).", "rev-vdW-DF2 relaxation of a slab in our DFT code (84 atoms): 24 s on 16 vCPUs (AMD EPYC).", "rev-vdW-DF2 single point on a slab in our DFT code, with a search for lower electronic states, 3 runs (84 to 107 atoms): 22 to 636 s each on 16 vCPUs (AMD EPYC, Intel Xeon).", "r²SCAN+rVV10 single point on a slab in our DFT code, with a search for lower electronic states, 2 runs (84 to 107 atoms): 122 to 252 s each on 16 vCPUs (AMD EPYC, Intel Xeon).", "optB88-vdW single point on a slab in our DFT code, with a search for lower electronic states, 2 runs (84 to 107 atoms): 37 to 96 s each on 16 vCPUs (AMD EPYC, Intel Xeon).", "RPBE single point on a slab in our DFT code, with a search for lower electronic states, 2 runs (84 to 107 atoms): 27 to 155 s each on 16 vCPUs (AMD EPYC, Intel Xeon).", "searches for saddles and their ends with a learned potential, and not DFT (107 atoms): 34 s on one shared H100.", "rev-vdW-DF2 force constants of an adsorbate by finite differences in our DFT code, 4 runs (107 atoms): 802 to 1,742 s each on 16 vCPUs (Intel Xeon)."]}